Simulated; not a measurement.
{"formula": "Sc2FeGeSi", "space_group": "C2/m", "property": "magnetic ground state among collinear orders", "method": {"name": "r²SCAN", "program": "dft", "known_error": "On metals of V to Ni other than oxides and halides in our tests, it told rightly whether a magnet has a net moment or is an antiferromagnet in 82 of 96, made strong magnets' net moments 14% too large on average, and gave moments to 13 of 22 that have no magnetic order. Its competing phases and elements may have used any of our builds. Put on one zero, their energies agreed within 0.13 meV per atom in nine of ten, but about one magnetic run in fifty ended in another state."}, "notes": ["The moments are spins alone, and a site's is that within a sphere whose radius is about 0.4 of its atom's shortest bond.", "A label such as Sc1 counts that element's sites, in the structure's order.", "r²SCAN puts the magnetic metals Cr, Fe and Co too low in energy beside many of their compounds, so one that has been made can seem unstable, most of all where that element is among its competing phases.", "Plain r²SCAN's moments in the antiferromagnetic metals that we tested were about right where the measured ones are large, but 1 to 2 μB too high where those are about 2 μB or less. Plain r²SCAN also gives moments, small or large, to many metals that have no magnetic order."], "caution": "Some of these results are doubtful; see the notes after them.", "structure": {"cell": {"a": 10.036, "b": 4.038, "c": 9.537, "beta": 117.83}, "sites": [["Sc", "4i", 0.0039, 0, 0.3258], ["Sc", "4i", 0.184, 0, 0.1021], ["Fe", "4i", 0.2803, 0, 0.6414], ["Ge", "4i", 0.3536, 0, 0.4297], ["Si", "4i", 0.4874, 0, 0.1198]], "relaxed_in": "r²SCAN", "starting_structure": "a calculated one from the Open Quantum Materials Database"}, "values": {"magnetic_order": "antiferromagnetic", "kind_of_order_is_decided_in_this_method": true, "net_moment_μB_per_formula_unit": 0.0, "site_moments_μB": {"Sc1": [0.05, -0.05], "Sc2": [0.04, -0.04], "Fe": [2.22, -2.22]}, "list_of_orders": [{"order": "the ground state's order (spins opposed in half of the Fe–Fe pairs at 3.19 Å, none at 5.08 Å and all at 6.18 Å)", "energy_meV_per_magnetic_atom": -27}, {"order": "spins opposed in half of the Fe–Fe pairs at 3.19 Å, half at 5.08 Å and all at 6.18 Å", "energy_meV_per_magnetic_atom": -10.9}, {"order": "spins opposed in none of the Fe–Fe pairs at 3.19 Å, none at 5.08 Å and all at 6.18 Å", "energy_meV_per_magnetic_atom": -1.3}, {"order": "parallel spins", "energy_meV_per_magnetic_atom": 0}, {"order": "spins opposed in all of the Fe–Fe pairs at 3.19 Å, all at 5.08 Å and none at 6.18 Å", "energy_meV_per_magnetic_atom": 8.1}]}, "ground_state": {"method": "r²SCAN", "program": "dft", "energy_above_hull_meV_per_atom": 79}, "notes_on_the_results": {"notes": ["By their coarse meshes of k-points, the list's energies can be several meV off.", "Spins are opposed in half of the Fe–Fe pairs at 3.19 Å and in all at 4.04 Å. The spins form alternating (1 1 −2) layers, 3.1 Å apart.", "This is the lowest state found from 19 collinear starts. The list's distances and energies, per Fe, are from rougher runs with fewer k-points, on the structure relaxed from parallel spins. With the two compared states relaxed and with the full k-points, this state lies 53 meV per Fe below parallel spins. The list leaves out further states, from +3.7 up.", "In its magnetic order, a distortion shifts atoms by up to 0.04 Å, which is averaged out in the structure that is given."]}}